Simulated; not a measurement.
{"material": "amorphous Sn₅₉Al₂₅Ga₁₆ oxide", "family": "amorphous oxide semiconductors", "design": {"base": "Sn", "second": "Ga", "second_percent": 16, "third": "Al", "third_percent": 25, "fourth": null, "fourth_percent": 0}, "nominal_atomic_percent": {"Al": 8.94, "Ga": 5.72, "O": 64.22, "Sn": 21.11}, "method": "One cell of this glass, which learned potentials quenched from the melt and DFT then relaxed. One cell's values scatter about the glass's. Springs kept the hot anions from pairing. So fast a quench leaves more disorder than a real glass has, and the composition may really crystallise or unmix. VASP then calculated the cells in r²SCAN+rVV10 at one k-point, without spin. A cell counts as relaxed if no force is over 0.15 eV/Å. A learned potential proposes how the ions follow a strain or a field, and directions in which it slides are pinned. That can leave one cell's modulus a fifth too high. The moduli are Voigt's averages, an upper bound. Neighbours are counted within 1.32 times the cation's usual distance to its three nearest anions, and their means are over the cations. The mean bond length averages each kind of bond's median. The formation energy is from the elements' crystals and molecules, whose runs had their own cutoff and k-meshes, with no correction. The electrons' responses are plain r²SCAN's. ε∞ is from our DFT code, by perturbation theory on a 3×3×3 mesh, with the cells as VASP had relaxed them. The ions' part of κ is VASP's, with Born charges from a finite field at one k-point. The spectrum is VASP's, of independent electrons on a 3×3×3 mesh, with the empty bands raised by HSE06's shift. Tauc's line is fitted where α is 30,000 to 200,000 per cm, and no gap is given where it ends well below the cells' lowest transitions. The index is at 633 nm, from our DFT code's ε∞, with that spectrum's dispersion.", "check_against_measurements": {"summary": "Against measurements on dense films and bulk glasses of oxides and oxynitrides, this method's mean error, and its root-mean-square error in a change, were: density 1% low and 5% (45 cases); Young's modulus 18% low and 21% (29 cases); index 1% high and 3% (34 cases); dielectric constant κ 3% low and 37% (76 cases); Tauc gap 13% low and 23% (31 cases, and 1 with no value). Over amorphous materials of all sorts, they were 1% high and 2% for 50 bond lengths, and 1% high and 13% for 53 coordination numbers. No formation energy or thermal conductivity was compared. Those cases had ε∞ from VASP's finite field at one k-point, so the index and κ with our DFT code's ε∞ haven't been compared with measurements.", "properties": {"density": {"bar": "met", "least_change_taken_as_resolved": "12%"}, "Young's modulus": {"bar": "missed, with an error in a change of 21% (23% among films), against a bar of 11% and 64% for predicting no change", "least_change_taken_as_resolved": "26%"}, "refractive index": {"bar": "missed, with an error in a change of 4.1% among films, against a bar of 3.5% and 19% for predicting no change", "least_change_taken_as_resolved": "7%"}, "dielectric constant κ": {"bar": "missed, with an error in a change of 37% (45% among films), against a bar of 15% and 90% for predicting no change", "least_change_taken_as_resolved": "57%"}, "mean bond length": {"bar": "missed, with an error in a change of 2.7% among films, against a bar of 2% and 22% for predicting no change", "least_change_taken_as_resolved": "4%"}, "mean coordination number": {"bar": "missed, with an error in a change of 13% (15% among films), against a bar of 10% and 69% for predicting no change", "least_change_taken_as_resolved": "17%"}}}, "atoms_in_the_cell": {"Al": 9, "Ga": 5, "O": 63, "Sn": 21}, "density_g_per_cm3": 5.633, "youngs_modulus_gpa": 132.888, "mean_coordination": 5.371, "mean_bond_length_angstrom": 1.994, "formation_energy_ev_per_atom": -2.108, "static_dielectric_constant": 12.363, "refractive_index": 1.983, "bulk_modulus_gpa": 118.9, "shear_modulus_gpa": 50.577, "electronic_dielectric_constant": 3.793, "hse06_gap_between_levels_at_gamma_ev": 3.005, "failures": [], "structure_from_the_learned_potential": {"cubic_cell_side_angstrom": 10.667, "positions_angstrom": {"Al": [[7.687, 5.124, 3.499], [2.01, 2.391, 8.93], [6.061, 10.258, 5.084], [0.104, 0.893, 0.409], [0.911, 4.046, 0.878], [4.271, 1.241, 6.914], [2.052, 9.746, 2.129], [1.356, 3.681, 4.01], [1.253, 4.478, 7.164]], "Ga": [[8.518, 8.01, 8.455], [9.058, 3.381, 0.1], [7.282, 1.838, 2.862], [6.099, 6.612, 8.684], [9.504, 3.163, 7.376]], "O": [[2.375, 8.896, 0.515], [4.883, 8.059, 8.238], [6.836, 0.847, 9.09], [3.539, 0.146, 1.687], [2.114, 3.635, 10.313], [8.547, 5.765, 2.073], [2.212, 9.091, 8.388], [6.601, 0.53, 1.482], [9.741, 7.648, 0.632], [7.569, 2.886, 1.037], [10.535, 2.519, 0.945], [9.069, 6.16, 8.697], [10.183, 4.816, 0.007], [6.693, 1.175, 4.61], [3.622, 6.38, 6.151], [5.347, 4.182, 4.862], [1.539, 1.013, 10.12], [6.173, 5.541, 2.681], [0.648, 4.538, 2.581], [7.2, 7.076, 7.283], [5.337, 2.666, 7.011], [7.952, 9.662, 7.697], [1.257, 6.256, 0.824], [5.298, 2.444, 2.601], [4.941, 7.779, 1.381], [9.699, 8.39, 2.997], [2.817, 3.076, 3.134], [7.743, 4.165, 6.949], [3.32, 6.553, 9.805], [0.374, 6.58, 4.232], [7.112, 8.963, 4.827], [10.333, 8.452, 8.891], [3.317, 5.921, 3.293], [8.54, 1.731, 6.648], [0.232, 2.439, 4.467], [2.327, 8.16, 2.889], [2.899, 3.831, 7.943], [7.232, 8.663, 1.77], [7.809, 3.411, 3.926], [4.962, 5.24, 8.125], [10.251, 4.64, 6.478], [4.894, 10.217, 10.198], [3.546, 1.575, 5.404], [8.9, 2.61, 9.12], [9.674, 7.743, 6.519], [3.967, 5.055, 1.102], [10.216, 9.912, 5.255], [7.089, 8.221, 9.72], [4.889, 10.142, 3.73], [5.353, 10.482, 6.751], [8.275, 6.266, 4.713], [6.341, 5.662, 10.272], [0.633, 2.983, 7.964], [1.888, 0.151, 3.607], [9.266, 0.121, 10.493], [4.647, 2.755, 10.068], [8.853, 0.543, 2.811], [0.375, 10.365, 1.691], [3.202, 1.099, 8.309], [10.656, 0.313, 7.863], [1.313, 6.087, 8.112], [2.08, 4.416, 5.518], [1.929, 8.233, 6.15]], "Sn": [[8.791, 0.665, 8.436], [4.159, 4.368, 6.435], [6.941, 2.794, 5.756], [0.06, 6.607, 9.739], [6.063, 9.654, 8.554], [3.106, 6.969, 1.265], [6.823, 6.762, 1.14], [3.027, 7.317, 7.873], [9.061, 9.483, 1.414], [3.679, 1.24, 3.491], [10.428, 6.489, 2.324], [6.17, 1.83, 0.029], [2.277, 6.97, 4.619], [0.453, 9.22, 7.121], [4.523, 4.326, 2.927], [2.916, 10.278, 9.801], [10.61, 0.642, 3.872], [8.904, 8.339, 4.791], [3.93, 4.588, 9.804], [8.699, 5.876, 6.661], [5.319, 9.693, 1.751]]}}, "structure_relaxed_by_dft": {"cubic_cell_side_angstrom": 10.645, "positions_angstrom": {"Al": [[7.671, 5.112, 3.487], [2.005, 2.388, 8.918], [6.032, 10.227, 5.071], [0.092, 0.896, 0.409], [0.918, 4.025, 0.892], [4.258, 1.232, 6.903], [2.037, 9.733, 2.12], [1.35, 3.686, 4.013], [1.248, 4.467, 7.152]], "Ga": [[8.518, 7.991, 8.443], [9.035, 3.393, 0.112], [7.274, 1.827, 2.859], [6.102, 6.574, 8.653], [9.477, 3.161, 7.36]], "O": [[2.368, 8.873, 0.514], [4.884, 8.03, 8.205], [6.809, 0.841, 9.078], [3.52, 0.155, 1.67], [2.116, 3.623, 10.306], [8.537, 5.732, 2.058], [2.221, 9.081, 8.369], [6.595, 0.521, 1.467], [9.687, 7.624, 0.621], [7.541, 2.9, 1.056], [10.506, 2.514, 0.965], [9.059, 6.131, 8.68], [10.188, 4.807, 0.003], [6.656, 1.169, 4.6], [3.613, 6.368, 6.141], [5.331, 4.17, 4.847], [1.53, 1.021, 10.108], [6.162, 5.537, 2.67], [0.644, 4.529, 2.585], [7.197, 7.059, 7.253], [5.322, 2.653, 6.999], [7.934, 9.637, 7.685], [1.254, 6.259, 0.836], [5.281, 2.433, 2.583], [4.937, 7.757, 1.357], [9.684, 8.37, 2.992], [2.803, 3.077, 3.124], [7.724, 4.164, 6.935], [3.303, 6.536, 9.778], [0.393, 6.567, 4.233], [7.096, 8.944, 4.806], [10.343, 8.436, 8.881], [3.311, 5.911, 3.286], [8.514, 1.718, 6.628], [0.22, 2.451, 4.49], [2.339, 8.16, 2.888], [2.884, 3.821, 7.935], [7.213, 8.642, 1.782], [7.793, 3.403, 3.921], [4.961, 5.204, 8.1], [10.241, 4.633, 6.443], [4.881, 10.162, 10.183], [3.526, 1.573, 5.395], [8.862, 2.612, 9.11], [9.674, 7.73, 6.508], [3.967, 5.049, 1.091], [10.199, 9.902, 5.248], [7.08, 8.186, 9.714], [4.868, 10.114, 3.712], [5.332, 10.45, 6.738], [8.269, 6.257, 4.691], [6.337, 5.617, 10.249], [0.622, 2.976, 7.96], [1.872, 0.171, 3.587], [9.233, 0.127, 10.471], [4.632, 2.741, 10.047], [8.836, 0.547, 2.813], [0.366, 10.33, 1.668], [3.194, 1.097, 8.299], [10.635, 0.317, 7.85], [1.31, 6.079, 8.086], [2.09, 4.385, 5.519], [1.945, 8.257, 6.119]], "Sn": [[8.766, 0.666, 8.421], [4.136, 4.347, 6.417], [6.921, 2.789, 5.744], [0.068, 6.592, 9.724], [6.049, 9.624, 8.54], [3.104, 6.959, 1.256], [6.823, 6.749, 1.119], [3.026, 7.306, 7.859], [9.036, 9.459, 1.407], [3.669, 1.247, 3.476], [10.404, 6.474, 2.327], [6.164, 1.839, 0.034], [2.288, 6.983, 4.605], [0.464, 9.211, 7.106], [4.515, 4.321, 2.909], [2.905, 10.263, 9.793], [10.58, 0.66, 3.878], [8.89, 8.33, 4.785], [3.923, 4.574, 9.78], [8.697, 5.865, 6.637], [5.3, 9.673, 1.737]]}}, "run_times": ["melt and quench on the learned potential PET-MAD-S 1.6, 6 runs (98 to 103 atoms): 4,586 to 11,640 s each on 4 vCPUs (AMD EPYC, Intel Xeon).", "r²SCAN response to a field in our DFT code, 4 runs (98 to 103 atoms): 24 to 26 s each on one H100."]}